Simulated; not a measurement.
{"formula": "CdC2O4·3H2O", "space_group": "P-1", "property": "electric field gradients and quadrupole couplings", "method": {"name": "r²SCAN+rVV10", "program": "dft", "known_error": "In our tests on 74 crystals, 83 quadrupole couplings of various elements lay typically 10% from the measured ones, and within 25% four times in five, though small ones can be far off."}, "notes": ["The gradients are for atoms at rest. Vzz is the tensor's principal value of largest size. A coupling is the size of eQVzz/h, for the isotope's tabulated quadrupole moment Q (Stone, IAEA, INDC(NDS)-0833, 2021). A site's number counts its element's sites in the structure's order.", "Our tests had no ²H. Where water or a CH₃, NH₃ or NH₄ group turns, a measured coupling is an average, and can be far smaller.", "The remaining notes are on the crystal's structure and ground state.", "The gap in r²SCAN+rVV10 is typically 20 to 30% too narrow, by our tests."], "caution": "Some of these results are doubtful; see the notes after them.", "values": {"sites": {"Cd": {"Vzz_1e21_V_per_m2": 3.26, "asymmetry": 0.45}, "H1": {"Vzz_1e21_V_per_m2": 3.96, "asymmetry": 0.09, "isotope": "2H", "quadrupole_coupling_size_MHz": 0.273, "highest_NQR_line_MHz": 0.211}, "H2": {"Vzz_1e21_V_per_m2": 3.01, "asymmetry": 0.1, "isotope": "2H", "quadrupole_coupling_size_MHz": 0.208, "highest_NQR_line_MHz": 0.161}, "H3": {"Vzz_1e21_V_per_m2": 3.01, "asymmetry": 0.12, "isotope": "2H", "quadrupole_coupling_size_MHz": 0.208, "highest_NQR_line_MHz": 0.162}, "H4": {"Vzz_1e21_V_per_m2": 3.13, "asymmetry": 0.1, "isotope": "2H", "quadrupole_coupling_size_MHz": 0.216, "highest_NQR_line_MHz": 0.167}, "H5": {"Vzz_1e21_V_per_m2": 3.39, "asymmetry": 0.14, "isotope": "2H", "quadrupole_coupling_size_MHz": 0.234, "highest_NQR_line_MHz": 0.184}, "H6": {"Vzz_1e21_V_per_m2": 3.86, "asymmetry": 0.12, "isotope": "2H", "quadrupole_coupling_size_MHz": 0.267, "highest_NQR_line_MHz": 0.208}, "C1": {"Vzz_1e21_V_per_m2": 3.77, "asymmetry": 0.29}, "C2": {"Vzz_1e21_V_per_m2": 3.73, "asymmetry": 0.32}, "O1": {"Vzz_1e21_V_per_m2": -11.2, "asymmetry": 0.69, "Vzz_axis": "at 89° to its shortest bond (to C)", "isotope": "17O", "quadrupole_coupling_size_MHz": 6.92, "highest_NQR_line_MHz": 1.93}, "O2": {"Vzz_1e21_V_per_m2": -11.0, "asymmetry": 0.66, "Vzz_axis": "at 90° to its shortest bond (to C)", "isotope": "17O", "quadrupole_coupling_size_MHz": 6.79, "highest_NQR_line_MHz": 1.9}, "O3": {"Vzz_1e21_V_per_m2": -12.9, "asymmetry": 0.8, "Vzz_axis": "at 84° to the line to its nearest atom, an H", "isotope": "17O", "quadrupole_coupling_size_MHz": 7.96, "highest_NQR_line_MHz": 2.18}, "O4": {"Vzz_1e21_V_per_m2": -10.7, "asymmetry": 0.82, "Vzz_axis": "at 89° to its shortest bond (to C)", "isotope": "17O", "quadrupole_coupling_size_MHz": 6.6, "highest_NQR_line_MHz": 1.8}, "O5": {"Vzz_1e21_V_per_m2": -10.2, "asymmetry": 0.98, "isotope": "17O", "quadrupole_coupling_size_MHz": 6.34, "highest_NQR_line_MHz": 1.68}, "O6": {"Vzz_1e21_V_per_m2": -13.6, "asymmetry": 0.79, "Vzz_axis": "at 88° to the line to its nearest atom, an H", "isotope": "17O", "quadrupole_coupling_size_MHz": 8.44, "highest_NQR_line_MHz": 2.31}, "O7": {"Vzz_1e21_V_per_m2": -11.3, "asymmetry": 0.57, "Vzz_axis": "at 88° to its shortest bond (to C)", "isotope": "17O", "quadrupole_coupling_size_MHz": 6.99, "highest_NQR_line_MHz": 1.98}}}, "structure": {"cell": {"a": 5.98, "b": 6.501, "c": 8.352, "alpha": 74.53, "beta": 73.57, "gamma": 80.72}, "sites": [["Cd", "2i", 0.0497, 0.2978, 0.2049], ["H", "2i", 0.0379, 0.8887, 0.1445], ["H", "2i", 0.2405, 1.0093, 0.5678], ["H", "2i", 0.2815, 0.9023, 0.1683], ["H", "2i", 0.3969, 0.8386, 0.6808], ["H", "2i", 0.388, 0.7619, 0.4148], ["H", "2i", 0.3986, 0.3041, 0.722], ["C", "2i", 0.0592, 0.3961, 0.5486], ["C", "2i", 0.4325, 0.584, 0.9414], ["O", "2i", 0.0875, 0.3937, 0.6928], ["O", "2i", 0.1183, 0.2423, 0.4771], ["O", "2i", 0.1581, -0.0133, 0.1135], ["O", "2i", 0.2215, 0.5566, 0.9622], ["O", "2i", 0.2868, 0.8551, 0.6087], ["O", "2i", 0.4318, 0.7231, 0.3034], ["O", "2i", 0.459, 0.2673, 0.1641]], "relaxed_in": "r²SCAN+rVV10", "starting_structure": "a measured one from the Crystallography Open Database"}, "ground_state": {"method": "r²SCAN+rVV10", "program": "dft", "energy_above_hull_meV_per_atom": 37, "magnetic_order": "none"}, "notes_on_the_results": {"notes": ["By Löwdin's projections, O3's p orbital along the axis of Vzz holds 1.94 electrons, and the two across it 1.59 each on average; O6's p orbital along the axis of Vzz holds 1.94 electrons, and the two across it 1.57 each on average; O7's p orbital along the axis of Vzz holds 1.80 electrons, and the two across it 1.52 each on average. These counts move charge from anions to cations, so they compare only between sites with like neighbours, and to about 0.03 electron. In our tests such counts followed large changes of a gradient, but not always those of about 10%.", "Where the asymmetry is near 1, Vzz's sign and axis say little."]}, "run_times": {"this_property": ["r²SCAN+rVV10 single point with electric field gradients (32 atoms, 140 k-points): 17 s on 16 vCPUs (AMD EPYC).", "r²SCAN+rVV10 single point (32 atoms, 140 k-points): 27 s on 16 vCPUs (AMD EPYC).", "Together these used 12 vCPU-minutes."]}}